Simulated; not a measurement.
{"formula": "Zr4Nb2In3C3", "space_group": "C2/c", "property": "orbital make-up of the electronic states", "method": {"name": "r²SCAN, with Löwdin's projections of the states", "program": "our DFT code", "known_error": "In our tests on 61 crystals, our DFT code and VASP agreed within 0.05 eV on a centre and 1 point on a share nine times in ten, but another choice of orbitals often changes a share by 10 to 60% of itself, and typically moves a centre by 0.1 eV, or by 0.3 for an early metal's d and 0.7 for a metal's p."}, "notes": ["Our DFT code projects the states on free atoms' orbitals, made orthogonal by Löwdin's method, and our own script averages over energy, so counts and shares are approximate.", "A shell's centre is the mean energy of the middle 80% of its filled states, over all its element's atoms, and its marks are the means around their 10% and 90% points. Its count includes its share of the bonds, so a formally empty shell has one too.", "Energies are from the Fermi level, and states are counted down to −17 eV. A shell may have gaps between its marks, so its centre is a mean and needn't be a level. Weight in a distant band can pull a mark far out, and the centre too.", "Densities of states are of both spins, and are converged to about 5%, except beside narrow peaks and in dips. Those at the Fermi level are averaged over about 0.1 eV, so beside a steep edge they take in its tail.", "The rest of the states lies in shells that aren't named, such as most elements' outer s, or in no orbital, as between the atoms. Most metals' empty p shells aren't projected on, so their neighbours' counts and shares take in part of that weight.", "These states are calculated without spin–orbit coupling, which would split In 5p."], "structure": {"cell": {"a": 9.906, "b": 5.725, "c": 15.1, "beta": 102.66}, "sites": [["Zr", "8f", 0.1124, 0.0792, 0.0863], ["Zr", "8f", 0.219, 0.0855, 0.4136], ["Nb", "8f", 0.06, 0.4148, 0.9238], ["In", "4e", 0, 0.8956, 0.25], ["In", "8f", 0.1563, 0.4267, 0.2488], ["C", "4c", 0.25, 0.25, 0], ["C", "8f", 0.0814, 0.2553, 0.5001]], "relaxed_in": "r²SCAN", "starting_structure": "a calculated one from the Open Quantum Materials Database"}, "values": {"filled_shells": {"Zr 4d": {"electrons_per_atom": 2.9, "centre_eV": -2.68, "lower_mark_eV": null, "upper_mark_eV": -0.6}, "Nb 4d": {"electrons_per_atom": 4.0, "centre_eV": -2.81, "lower_mark_eV": null, "upper_mark_eV": -0.7}, "In 5s": {"electrons_per_atom": 1.2, "centre_eV": -5.54, "lower_mark_eV": -8.1, "upper_mark_eV": -2.4}, "In 5p": {"electrons_per_atom": 2.2, "centre_eV": -2.64, "lower_mark_eV": null, "upper_mark_eV": -1.0}, "C 2p": {"electrons_per_atom": 3.2, "centre_eV": -3.82, "lower_mark_eV": -5.0, "upper_mark_eV": -2.6}}, "states_at_the_fermi_level_per_eV_per_atom": 0.41, "mean_states_per_eV_per_atom_in_ranges_from_the_fermi_level": {"−1.5 to 0 eV": 0.48, "−0.3 to 0 eV": 0.33, "0 to 0.3 eV": 0.39, "0 to 1.5 eV": 0.45}, "shares_at_the_fermi_level_percent": {"Zr 4d": 50, "Nb 4d": 34, "In 5p": 7, "C 2p": 2, "In 5s": 1, "the rest": 6}, "states_at_the_fermi_level_per_eV_per_atom_of_its_element": {"Zr 4d": 0.61, "Nb 4d": 0.84, "In 5s": 0.017, "In 5p": 0.12, "C 2p": 0.04}}, "ground_state": {"method": "r²SCAN", "program": "our DFT code", "energy_above_hull_meV_per_atom": 0, "magnetic_order": "none"}, "notes_on_the_results": {"notes": ["Part of Zr 4d lies far down, among the s bands, which pull its lower mark down to −7.3 eV, so that isn't given as a value.", "Part of Nb 4d lies far down, among the s bands, which pull its lower mark down to −7.1 eV, so that isn't given as a value.", "Part of In 5p lies far down, among the s bands, which pull its lower mark down to −6.7 eV, so that isn't given as a value.", "Within 1.5 eV of the Fermi level the density of states, per eV and atom and averaged over about 0.1 eV, is highest (0.88) at −1.45 eV. It stays above half of that from −2.23 to −0.98 eV, which reaches beyond those 1.5 eV. Within 1.5 eV of the Fermi level it is lowest (0.27) at −0.40 eV."]}, "run_times": {"this_property": ["Our DFT code, r²SCAN single point with density of states (24 atoms, 8×8×8 k-mesh, 14×14×14 k-mesh for the density of states): 5.7 min on 16 vCPUs (Intel Xeon)."]}}